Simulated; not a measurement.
{"formula": "NbCr2P", "space_group": "Cmcm", "property": "electric field gradients and quadrupole couplings", "method": {"name": "r²SCAN", "program": "dft", "known_error": "In our tests on 74 crystals, none a known magnet or with a U, 83 quadrupole couplings lay typically 10% from the measured ones, but small ones can be far off, and in four salts with nearly degenerate d orbitals Fe's Mössbauer splittings were mostly 1.6 to 3 times too large."}, "notes": ["The gradients are for atoms at rest. Vzz is the tensor's principal value of largest size. A coupling is the size of eQVzz/h, for the isotope's tabulated quadrupole moment Q (Stone, IAEA, INDC(NDS)-0833, 2021).", "The gradients are those of the magnetic state, whose order, uneven filling of the orbitals or slight distortion can give a site a gradient or an asymmetry that the structure's symmetry forbids. Where it makes a site's atoms differ, the largest is given. An NQR line leaves out the hyperfine field of that order, which would split it.", "The remaining notes are on the crystal's structure and ground state.", "r²SCAN puts the magnetic metals Cr, Fe and Co too low in energy beside many of their compounds, so one that has been made can seem unstable, most of all where that element is among its competing phases.", "r²SCAN can give a metal moments that are too large, or that the real one lacks, and can choose the wrong order."], "caution": "Some of these results are doubtful; see the notes after them.", "structure": {"cell": {"a": 3.525, "b": 9.002, "c": 6.99}, "sites": [["Nb", "4c", 0, 0.0539, 0.25], ["Cr", "8f", 0, 0.3585, 0.0557], ["P", "4c", 0, 0.7643, 0.25]], "relaxed_in": "r²SCAN", "starting_structure": "a calculated one from the Alexandria database"}, "values": {"sites": {"Nb": {"Vzz_1e21_V_per_m2": 2.67, "asymmetry": 0.34, "Vzz_axis": "along c", "isotope": "93Nb", "quadrupole_coupling_size_MHz": 20.7, "highest_NQR_line_MHz": 3.42}, "Cr": {"Vzz_1e21_V_per_m2": -1.24, "asymmetry": 0.51, "isotope": "53Cr", "quadrupole_coupling_size_MHz": 4.49, "highest_NQR_line_MHz": 2.34}, "P": {"Vzz_1e21_V_per_m2": 0.72, "asymmetry": 0.99}}}, "ground_state": {"method": "r²SCAN", "program": "dft", "energy_above_hull_meV_per_atom": 162, "magnetic_order": "antiferromagnetic"}, "notes_on_the_results": {"notes": ["By Löwdin's projections, Nb's d orbitals hold 4.43 electrons, and dxy + dx²−y² − (dxz + dyz)/2 − dz² is +0.01, with z along the axis of Vzz. These counts move charge from anions to cations, so they compare only between sites with like neighbours, and to about 0.03 electron. A positive imbalance makes Vzz more positive, but uneven p orbitals, which aren't counted, often outweigh it.", "At Cr and P, a coarser mesh of k-points may change the gradient by up to a quarter, or by 0.04 × 10²¹ V/m² where it is small.", "Where the asymmetry is near 1, Vzz's sign and axis say little."]}, "run_times": {"this_property": ["r²SCAN single point with electric field gradients, 2 runs (8 atoms, spin-polarised): 67 s (1,728 k-points) and 1.8 min (3,456 k-points) on 16 vCPUs (AMD EPYC).", "r²SCAN single point (8 atoms, 800 k-points, spin-polarised): 36 s on 16 vCPUs (AMD EPYC).", "Together these used 56 vCPU-minutes."]}}